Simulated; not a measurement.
{"formula": "Ag2SeO4", "space_group": "Fddd", "property": "core-level binding energy in X-ray photoemission", "of": {"line": "Se 3d5/2"}, "method": {"name": "HSE06 without the valence electrons' spin–orbit coupling, with a core electron taken out of one atom in a supercell of 42 atoms, and the valence electrons relaxed (ΔSCF)", "program": "dft", "known_error": "In our tests without moments, this calculation in HSE06 put 15 measured lines of elements past Ti too low by 0.4 to 2.8 eV, so only differences between one element's crystals should be set against measurements."}, "notes": ["The hole leaves the supercell charged. The DFT code adds 0.62 eV for its periodic images, with the electrons' permittivity of 3.8 to 4.0 that it gives in r²SCAN.", "Counted from the valence band's top, an energy tells as much of that top as of the atom's charge, and a spectrum that is counted from the Fermi level would lie higher.", "The energies are the calculation's own, with no measured line to set their scale. In the supercell, the DFT code's search for a lower state of the electrons was off. Satellites, vibrations and surfaces are left out.", "The remaining notes are on the crystal's structure and ground state.", "r²SCAN puts Cu's and Ag's filled d levels too high, so such a compound's gap is typically 0.8 to 1.5 eV too narrow, and can close."], "caution": "The crystal's structure or ground state is in some doubt; see the notes after the results.", "values": {"binding_energy_from_the_valence_band_top_eV": 57.26, "counted_from": "the valence band's top"}, "structure": {"origin_choice": 2, "cell": {"a": 5.818, "b": 11.063, "c": 12.824}, "sites": [["Ag", "16f", 0.125, 0.427, 0.125], ["Se", "8a", 0.125, 0.125, 0.125], ["O", "32h", 0.0347, 0.2856, 0.4492]], "relaxed_in": "r²SCAN", "starting_structure": "a measured one from the Crystallography Open Database"}, "ground_state": {"method": "r²SCAN", "program": "dft", "energy_above_hull_meV_per_atom": 0, "magnetic_order": "none"}, "notes_on_the_results": {"notes": ["The same calculation in plain r²SCAN gives 58.91 eV. Part of that difference is the core's own, and alike in all of the element's crystals.", "The remaining notes are on the crystal's structure and ground state.", "Its cell's b ends 6% longer than in the measured structure from which it began, which is beyond the usual error."]}, "run_times": {"this_property": ["HSE06 single point (14 atoms, 48 k-points): 18 s on 16 vCPUs (AMD EPYC).", "r²SCAN DFPT permittivity and Born charges with their ground state (14 atoms, 192 k-points, further k-points of its own for the field's response): 51 s on 16 vCPUs (AMD EPYC).", "pydefect, image-charge correction: 2 s on 4 vCPUs (AMD EPYC).", "HSE06 ΔSCF core-level binding energy from a ground state and a spin-polarised core-hole run (42 atoms, 16 k-points): 26 min on 16 vCPUs (AMD EPYC).", "r²SCAN single point (14 atoms, 48 k-points): 11 s on 4 vCPUs (AMD EPYC).", "r²SCAN ΔSCF core-level binding energy from a ground state and a spin-polarised core-hole run (42 atoms, 16 k-points): 61 s on 16 vCPUs (AMD EPYC).", "Together these used 7.5 vCPU-hours."]}}